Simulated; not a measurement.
{"formula": "La2AuGa3", "space_group": "Pmm2", "property": "Mössbauer parameters", "of": {"nucleus": "197Au"}, "method": {"name": "r²SCAN", "program": "dft", "known_error": "Those of linear gold(I) were 11 to 38% too small, and those of square-planar gold(III) up to 1.9 mm/s off, most of all where the measured one is near zero."}, "notes": ["Spin–orbit coupling is left out, which can move the gradients at and beside Au. In our tests it moved some heavy elements' by next to nothing, and Bi's in Bi₂Se₃ by over half.", "The line was fitted to shifts from −1.47 to +2.45 mm/s, so one outside that range may be further off."], "values": {"sites": {"Au": {"isomer_shift_mm_per_s": null, "quadrupole_splitting_mm_per_s": 4.52, "Vzz_1e21_V_per_m2": 42.0, "asymmetry": 0.29, "Vzz_axis": "along a"}}}, "structure": {"cell": {"a": 4.339, "b": 4.344, "c": 7.713}, "sites": [["La", "1a", 0, 0, 0], ["La", "1b", 0, 0.5, 0.5044], ["Au", "1c", 0.5, 0, 0.3381], ["Ga", "1c", 0.5, 0, 0.6737], ["Ga", "1d", 0.5, 0.5, 0.1617], ["Ga", "1d", 0.5, 0.5, 0.8377]], "relaxed_in": "r²SCAN", "starting_structure": "a calculated one from the Alexandria database"}, "ground_state": {"method": "r²SCAN", "program": "dft", "energy_above_hull_meV_per_atom": 51, "magnetic_order": "none"}, "notes_on_the_results": {"notes": ["The parameters are for atoms at rest. Velocities are for the γ ray of 77.3 keV. The splitting has the sign of eQVzz, for the ground level's tabulated quadrupole moment Q of +547 mb (Stone, IAEA, INDC(NDS)-0833, 2021).", "At Au the isomer shift comes out as +5.00 mm/s.", "By Löwdin's projections in the DFT code, Au's d orbitals hold 9.55 electrons, and dxy + dx²−y² − (dxz + dyz)/2 − dz² is −0.05, with z along the axis of Vzz. These counts move charge from anions to cations, so they compare only between sites with like neighbours, and to about 0.03 electron. A positive imbalance makes Vzz more positive, but uneven p orbitals, which aren't counted, often outweigh it.", "The isomer shift is against a source in Pt, from the density at the nucleus by a straight line that is fitted to the measured shifts of 12 sites. It misses those by nearly a fifth of their range, so the shift isn't given as a value."]}, "run_times": {"this_property": ["r²SCAN single point with electric field gradients (6 atoms, 2,688 k-points): 2.7 min on 4 vCPUs (Intel Xeon).", "r²SCAN single point with electric field gradients on a coarser k-mesh as a check (6 atoms, 1,320 k-points): 2.2 min on 4 vCPUs (Intel Xeon).", "r²SCAN single point (6 atoms, 630 k-points): 43 s on 4 vCPUs (AMD EPYC).", "Together these used 23 vCPU-minutes."]}}